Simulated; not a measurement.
{"film": "amorphous InGaZnO₄ of low density (5.24 g/cm³)", "defect": "one H in an oxygen vacancy", "method": "Plane-wave PAW DFT in VASP 6.6.1, with the potentials In_d, Ga_d_GW, Zn, O and H, at 450 eV, in a periodic amorphous cell of about 72 metal atoms, made self-consistent at the one k-point (¼, ¼, ¼). Each run begins with a rough one in PBEsol, which in a charged cell gives a BRMIX warning, as it starts from neutral atoms. Every run is a single point at a structure that r²SCAN relaxed in our DFT code, in a cell that a learned potential had quenched. A defect's structure is a minimum from a search about one site. It needn't be the lowest there, nor its charge the stable one. The cell has one defect for about 100 O, and a uniform background cancels any charge. Its O are matched to the perfect film's by the least movement, which also names any vacant site, and a distance from the defect is from the nearest of that site and its H. r²SCAN and LAK are meta-GGAs, and HSE06 is a screened hybrid. A shift is a core electron's binding energy, as XPS sees it, less its element's mean in the perfect cell. An initial-state shift has no hole, and is that of the depth of r²SCAN's 1s level, for the metals too. A shift with the hole comes from the cost in total energy of taking an electron from one atom's O 1s, In 3d, Ga 2p or Zn 2p shell and out of the cell, while the valence electrons relax, without spin, and the atoms and the other core electrons are held. That cost less the 1s level's depth is set against its mean over eight O, or two atoms of that metal, drawn at random from the perfect cell, and the difference is added to the initial-state shift. A defect's cell is aligned with the perfect one on the levels of the half of the atoms that lie furthest from the defect. The atoms described are any hydroxyl's O, the nearest metal to any H on metal and, where electrons are trapped, the nearby metal or pair of metals whose spheres gain most s electrons in r²SCAN. Beside an H, those must also match the metals that hold the electrons in our DFT code. If that leaves no O or no metal, the most changed one is added, which is that within 4 Å whose 1s level the defect moves most, up or down. In, Ga and Zn count as bonded to O within 2.65, 2.35 and 2.5 Å, and to H within 2.45, 2.2 and 2.25, and H to O within 1.3.", "film's_making": "The film is modelled by 8 cubic, periodic and stoichiometric cells of 168 atoms, with no surface and no hydrogen of their own. A learned potential cooled each from a melt, at 10 K/ps from 1,900 to 700 K, in a swollen box that it then released, which left it less dense, with wider voids. r²SCAN relaxed the cells to zero pressure, though a cube keeps a shear stress of about 1 GPa, and aged them: it put a vacancy (neutral, and +2) or a proton at each O, or a hydride beside each metal atom, relaxed, undid that and relaxed again, and kept any form that was over 0.04 eV lower with no O–O or metal–metal bond. A wider search can still find lower ones. A sputtered or ALD film isn't made so, and its structure may differ.", "known_errors": "An initial-state shift can have the wrong sign beside a defect: in our first 450 or so defects, r²SCAN's hole added 0.4 to 1.0 eV at a hydroxyl, and took 0.3 to 1.0 eV from a metal with trapped electrons, 0.2 ± 0.1 from a hydride's metal and 0.1 ± 0.2 from an O beside a vacancy. Beside a charged defect that was alone, with no free carriers, the shifts would be roughly 0.2 eV higher for each positive charge and lower for each negative one, which can be 100% of them, and that isn't added. The few drawn atoms leave the zero of the shifts with a hole unsure by about 0.04 eV, or 8% of a shift of 0.5 eV. In five defects' cells, a cutoff of 600 eV or four k-points moved r²SCAN's shifts by at most 0.01 eV, or 2% of their mean size. Between gases, such shifts were within about 5% of those of PySCF with all electrons, though each metal had only two or three gases. No larger cell was tried, and no second code has repeated a film.", "lab_check": "Against hydroxyls' measured O 1s shifts in eight crystalline hydroxides and oxyhydroxides, r²SCAN's were 14% (0.16 eV) off on average, mostly too small, which passes our bar of 25%. LAK's and HSE06's were 12% off. In amorphous InGaZnO₄, ZnGa₂O₄ and ZnAl₂O₄, seven separations of O 1s from a metal's line, less the same in that metal's own oxide, were 92% (0.23 eV) off in r²SCAN, which misses that bar, though the sources themselves scatter by 0.1 to 0.3 eV. The shifts of metal–metal bonds in GaSe and InSe had the right sign and were 33% too small, but are too few for a test. No shift at a vacancy or a hydride was checked.", "series": "XPS shifts: single H atoms in oxygen vacancies in amorphous InGaZnO₄ of low density (5.24 g/cm³)", "cell": {"name": "cell 1, site 167", "atoms_with_no_defect": "In24 Ga24 Zn24 O96", "side_Å": 13.43, "film's_density_g/cm³": 5.24}, "charge": "+1", "hydrogen_is": "H on metal", "metals_about_the_vacant_site_in_the_perfect_film": "InGaZn", "atoms_within_4_Å_of_the_defect_or_described_below,_by_their_numbers_in_this_cell,_xyz_in_Å": "the vacant site: 0.00 0.57 0.08; H 167: 0.00 0.00 0.00; Zn 51: 1.32 -0.16 1.22; In 23: -1.58 -0.43 -1.10; O 163: -1.26 2.52 -0.96; Zn 53: -1.60 0.01 2.20; O 112: -2.33 -1.30 0.80; O 161: -1.64 1.95 1.94; Ga 38: -1.04 3.20 0.73; O 146: 1.66 1.48 2.33; O 122: 0.09 -0.66 2.91; O 80: 2.64 -1.43 0.68; O 73: -0.95 0.48 -2.91; In 18: 0.15 2.37 -2.51; O 159: 1.32 -1.83 -2.25; O 158: -1.41 -2.47 -1.66; Zn 68: -1.82 -3.16 0.26; O 99: 1.62 1.19 -3.32; Ga 40: 0.82 0.83 3.83; O 76: 0.34 4.27 1.15; In 3: 2.58 -2.72 -0.98; In 0: 0.68 -0.64 -3.84", "atoms": [{"line": "O 1s of atom 163", "is": "the most changed O within 4 Å", "neighbours_(and_how_many_O_each_metal_has)": "Ga at 1.84 Å (4 O), Ga at 1.93 Å (5 O), In at 2.11 Å (5 O)", "from_the_defect_Å": 2.54, "in_the_perfect_film": "Ga at 1.86 Å (4 O), Ga at 1.86 Å (4 O), In at 2.11 Å (5 O)", "moved_from_there_Å": 0.25, "initial-state_shift_in_r²SCAN_eV": 0.64, "of_which_the_change_from_the_perfect_film_eV": 0.48, "shift_with_the_hole_eV": {"r²SCAN": 0.73, "LAK": 0.77, "HSE06": 0.76}}, {"line": "Zn 2p of atom 51", "is": "the nearest metal to an H on metal", "neighbours": "O at 1.91, 2.00 and 2.14 Å; H at 1.81 Å; nearest metal Ga at 2.83 Å", "from_the_defect_Å": 1.81, "in_the_perfect_film": "O at 1.90, 1.95, 2.03 and 2.21 Å; nearest metal Ga at 2.87 Å", "moved_from_there_Å": 0.07, "initial-state_shift_in_r²SCAN_eV": 1.09, "of_which_the_change_from_the_perfect_film_eV": 0.58, "shift_with_the_hole_eV": {"r²SCAN": 0.87, "LAK": 0.91, "HSE06": 0.9}}], "other_atoms_within_4_Å": {"columns": "the atom (and its neighbours), its distance from the defect in Å, its initial-state shift in r²SCAN, and the change in that from the perfect film, in eV", "rows": ["In 23 (4 O and 1 H, was 5 O) 1.97 0.81 0.23", "Zn 53 (4 O) 2.71 0.28 0.23", "O 112 (InGaZn2) 2.79 0.60 0.10", "O 161 (InGaZn) 2.84 0.23 0.25", "Ga 38 (4 O) 2.89 0.38 0.16", "O 146 (InGaZn) 2.94 0.32 0.02", "O 122 (InGaZn2) 2.98 0.79 0.11", "O 80 (InGaZn) 3.08 0.35 -0.04", "O 73 (In3Ga) 3.10 0.46 0.11", "In 18 (5 O) 3.16 -0.10 0.08", "O 159 (In3) 3.19 -0.28 -0.09", "O 158 (In2GaZn) 3.29 0.32 -0.01", "Zn 68 (4 O) 3.66 0.51 -0.01", "O 99 (In3) 3.81 -0.69 0.05", "Ga 40 (4 O) 3.85 0.14 0.06", "O 76 (Ga2Zn) 3.86 0.42 0.00", "In 3 (5 O) 3.88 0.33 -0.04", "In 0 (6 O) 3.96 -0.32 -0.04"]}, "initial-state_shifts_in_r²SCAN_of_the_cell's_95_O": {"mean_change_from_the_perfect_film_of_the_11_within_4_Å_eV": 0.09, "greatest_eV": {"here": 0.83, "at_the_same_sites_in_the_perfect_film": 0.74}, "number_over_+0.8_eV": {"here": 1, "at_the_same_sites_in_the_perfect_film": 0}}, "rough_addition_to_the_shifts_beside_the_defect_if_it_were_alone,_with_no_background_or_free_carriers,_as_a_point_charge_in_the_film's_calculated_static_permittivity_eV": 0.25, "mean_seconds_for_one_hole_on_16_vCPUs,_with_the_last_two_starting_from_r²SCAN's_orbitals": {"the start in PBEsol": 239, "r²SCAN": 380, "LAK": 450, "HSE06": 2212}, "run_times": ["r²SCAN ground state, with core levels and field gradients, in VASP, 2 runs (168 atoms): 755 to 1,159 s each on 16 vCPUs (AMD EPYC).", "single points with a core hole in r²SCAN, then LAK, then HSE06, in VASP, 2 runs (168 atoms): 3,273 to 3,293 s each on 16 vCPUs (AMD EPYC, Intel Xeon).", "LAK ground state, with core levels and field gradients, in VASP (168 atoms): 1,100 s on 16 vCPUs (AMD EPYC).", "HSE06 ground state, with core levels and field gradients, in VASP (168 atoms): 3,675 s on 16 vCPUs (AMD EPYC)."]}